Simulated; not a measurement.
{"formula": "Y5In", "space_group": "P4/mmm", "property": "Bader charges", "method": {"name": "r²SCAN, with Bader's analysis of the density", "program": "our DFT code", "known_error": "In our tests on over 100 crystals, our DFT code's and VASP's mean charges of an element differed by 0.01 e in the median, and by about 0.3 e at most, in perchlorates, where our DFT code's match a calculation with all the electrons."}, "notes": ["A Bader charge is not an oxidation state: in a salt it's usually smaller, and in an alloy it also counts how the atoms share the space.", "Our own script averages the atoms' charges, and gives any maximum of the density on a bond between two like atoms of a non-metal or metalloid to those atoms.", "The remaining notes are on the crystal's structure and ground state.", "r²SCAN can give a metal moments that are too large, or that the real one lacks, and can choose the wrong order."], "caution": "Some of these results are doubtful; see the notes after them.", "values": {"mean_charges_e": null}, "structure": {"cell": {"a": 3.748, "c": 13.286}, "sites": [["Y", "1a", 0, 0, 0], ["Y", "2g", 0, 0, 0.356], ["Y", "2h", 0.5, 0.5, 0.1758], ["In", "1d", 0.5, 0.5, 0.5]], "relaxed_in": "r²SCAN", "starting_structure": "a calculated one from the Alexandria database"}, "ground_state": {"method": "r²SCAN", "program": "our DFT code", "energy_above_hull_meV_per_atom": 55, "magnetic_order": "antiferromagnetic", "kind_of_order_is_decided_in_this_method": false}, "notes_on_the_results": {"notes": ["A run for this analysis departs from the ground state's: the energy differs by over 25 meV per atom and a moment differs by 0.34 μB. So one of the two isn't converged, or they are in different states. For that reason its figures, which follow, don't count as the crystal's values.", "Bader charges, in e, as each element's mean: In −1.68.", "The density has maxima away from the nuclei, whose 0.93 electrons per formula unit belong to no atom.", "Some are so faint that a small change of the density could remove them. Y has +0.52 e with them and about +0.34 without, so its charge is not settled.", "The atoms' regions have mean volumes, in Å³, of: Y 27.9 and In 38.0. They leave out 5% of the cell, where the density is under 0.001 electrons per bohr³ or belongs to no atom.", "The remaining notes are on the crystal's structure and ground state.", "The magnetic order is undecided, since the lowest states are too close to rank with confidence."]}, "run_times": {"this_property": ["Our DFT code, r²SCAN single point with Bader charges, 2 runs (6 atoms, 484 k-points, spin-polarised): 4.7 to 6.8 min each on 4 vCPUs (Intel Xeon)."]}}